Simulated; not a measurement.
{"formula": "IrAsP", "space_group": "P2_1", "property": "band gap", "method": {"name": "HSE06, without phonons or spin–orbit coupling, but for the values that name the coupling", "program": "dft", "known_error": "In our tests on nine compounds of Pd, Pt or Ir without moments, none an oxide, fluoride or chloride, HSE06 missed the measured gap by 0.3 eV on average, either way."}, "notes": ["In our tests on eight semiconductors of Ru or Ir, HSE06's gaps were 0.3 eV wider than measured on average, and r²SCAN's were the nearer in six.", "HSE06's band edges were sought on its k-mesh, at points where the ground state's bands lie at or near their edges, and where its own levels pointed to a narrower gap. So a place that symmetry doesn't fix is usually taken from those bands, and is only rough.", "The change that spin–orbit coupling makes to the gap is from HSE06 made self-consistent with it.", "Coordinates of k are in the reciprocal axes of the conventional cell."], "values": {"band_gap_eV": 1.21, "gap_type": "indirect", "valence_top_at": "near k = (0.41, 0.49, −0.54)", "conduction_bottom_at": "Γ", "least_direct_gap_eV": 1.9, "least_direct_gap_at": "zone-boundary point k = (0.5, 0, 0)", "band_gap_with_spin_orbit_eV": 1.19, "least_direct_gap_with_spin_orbit_eV": 1.88}, "structure": {"cell": {"a": 5.934, "b": 5.947, "c": 6.034, "beta": 112.25}, "sites": [["Ir", "2a", 0.2196, 0, 0.4676], ["Ir", "2a", 0.2365, 0.5015, 0.9501], ["As", "2a", 0.1643, 0.8801, 0.0631], ["As", "2a", 0.3416, 0.3832, 0.3805], ["P", "2a", 0.162, 0.6332, 0.5663], ["P", "2a", 0.3464, 0.1274, 0.8761]], "relaxed_in": "r²SCAN", "starting_structure": "a calculated one from the Alexandria database"}, "ground_state": {"method": "r²SCAN", "program": "dft", "energy_above_hull_meV_per_atom": 37, "band_gap_eV": 0.81, "band_gap_with_spin_orbit_eV": 0.79, "magnetic_order": "none"}, "notes_on_the_results": {"notes": ["The remaining notes are on the crystal's structure and ground state.", "The crystal lies 37 meV per atom above another structure of this formula, one from Alexandria in space group P2_1/c."]}, "run_times": {"this_property": ["HSE06 single point with band energies, 2 runs (12 atoms): 18 s (3×3×3 k-mesh, bands at 2 k-points) and 38 s (80 k-points, bands at 8 k-points) on 16 vCPUs (AMD EPYC).", "HSE06+SOC single point with band energies (12 atoms, 3×3×3 k-mesh, bands at 2 k-points): 2.7 min on 16 vCPUs (AMD EPYC).", "Together these used 58 vCPU-minutes."]}}